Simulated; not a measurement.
{"formula": "BiMg2VO6", "space_group": "Pnma", "property": "surface energy and band edges", "of": {"face": "(1 0 0)", "termination": "O, with O at 0.43 Å and V at 1.17 Å beneath it as cut"}, "method": {"name": "r²SCAN on a slab, with HSE06 for the band edges that are marked so", "program": "dft", "known_error": "In our tests on ten faces, ionisation energies were on average 0.4 eV off in HSE06 and 0.8 in r²SCAN, and up to 1.1 and 1.7 too low (MgO), and seven faces' affinities 0.3 and 0.4 eV off on average, and up to 0.9 and 1.2; the surface energy is untested."}, "notes": ["The band edges are the crystal's own, and leave out the face's states in the gap.", "The cut isn't flat, but goes round some atoms.", "The cut breaks 9.3 Mg–O (1.98 to 2.00 Å) bonds per nm², for the two new faces together.", "The slab is bare and stoichiometric. A learned potential (PET-OMat) chose its cut and starting positions, from which r²SCAN relaxed it, with its middle held. A reconstruction may have been missed.", "The remaining notes are on the crystal's structure and ground state.", "With spin–orbit coupling a gap in r²SCAN is usually too narrow, so it needn't be nearer the real one than the gap without."], "caution": "The crystal's structure or ground state is in some doubt; see the notes after the results.", "structure": {"cell": {"a": 12.247, "b": 5.451, "c": 7.909}, "sites": [["Bi", "4c", 0.0924, 0.25, 0.0121], ["Mg", "4c", 0.4062, 0.25, 0.1871], ["Mg", "4c", 0.4157, 0.25, 0.8014], ["V", "4c", 0.1985, 0.25, 0.4802], ["O", "4c", 0.2587, 0.25, 0.2888], ["O", "4c", 0.2938, 0.25, 0.6341], ["O", "8d", 0.0069, 0.5028, 0.8298], ["O", "8d", 0.1173, 0.5087, 0.4932]], "relaxed_in": "r²SCAN", "starting_structure": "a calculated one from the Materials Project", "slab": {"atoms": 80, "thickness_A": 24.5, "surface_cell": {"a": 5.45, "b": 7.91, "gamma": 90.0}}}, "values": {"surface_energy_J_per_m2": 1.03, "ionisation_energy_eV": 8.54, "electron_affinity_eV": 4.8, "ionisation_energy_hse06_eV": 9.05, "electron_affinity_hse06_eV": 4.44, "gap_at_face_eV": 3.1, "filled_surface_states_above_valence_top_eV": 0.63, "tensile_surface_stress_averaged_over_directions_N_per_m": -0.7, "outer_atoms_move_out_from_slab_middle_A": {"O": 0.03}}, "ground_state": {"method": "r²SCAN", "program": "dft", "energy_above_hull_meV_per_atom": 4, "magnetic_order": "none"}, "notes_on_the_results": {"notes": ["The values leave out spin–orbit coupling, which takes the crystal's gap from 3.73 to 3.54 eV, and can move both band edges.", "The remaining notes are on the crystal's structure and ground state.", "The ground state's band edges weren't searched for again with spin–orbit coupling, so its gap with that may be too wide.", "Without spin–orbit coupling, a wide gap in r²SCAN of an oxide of Bi is typically within about 10% of the measured edge of absorption."]}, "run_times": {"this_property": ["The learned potential PET-OMat, first guess at the structure, which DFT may not use (40 atoms): 17 s on 4 vCPUs (AMD EPYC).", "The learned potential PET-OMat, screening and relaxations of candidate slabs, 4 runs: from 4.5 min (at most 128 atoms, 1 face) to 19 min (at most 128 atoms, 12 faces) on 16 vCPUs, summing to 39 min.", "r²SCAN relaxation in a fixed cell, 5 runs (cell with vacuum): from 19 s (40 atoms, 9 k-points, 8 steps) to 98 s (200 atoms, 3 k-points, 8 steps) on 16 vCPUs, summing to 4.5 min.", "r²SCAN single point, 5 runs (cell with vacuum): from 25 s (80 atoms, 8 k-points) to 3.1 min (200 atoms, 4 k-points) on 16 vCPUs, summing to 5.2 min.", "r²SCAN single point, 5 runs (40 atoms): from 18 s (28 k-points) to 84 s (12 k-points, cell with vacuum) on 4 vCPUs, summing to 4.3 min.", "r²SCAN single point with band energies, 2 runs (cell with vacuum): 48 s (80 atoms, 12 k-points, bands at 22 k-points) and 2.7 min (200 atoms, 4 k-points, bands at 13 k-points) on 16 vCPUs (AMD EPYC).", "r²SCAN single point with band energies (40 atoms, 18 k-points, bands at 1 k-point): 13 s on 4 vCPUs (AMD EPYC).", "HSE06 single point with band energies (40 atoms, 18 k-points, bands at 2 k-points): 61 s on 16 vCPUs (Intel Xeon).", "HSE06 single point, 2 runs (cell with vacuum): 40 s (40 atoms, 6 k-points) and 4.1 min (120 atoms, 3 k-points) on 16 vCPUs (AMD EPYC).", "Together these used 16 vCPU-hours.", "These runs were for 3 cuts of its faces together."]}}